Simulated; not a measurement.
{"formula": "ScCo2Sn", "space_group": "Fm-3m", "property": "phonon-limited electrical resistivity", "method": {"name": "An attempt at harmonic phonons and their coupling to each spin's electrons by linear response in PBEsol, without spin–orbit coupling, and then at the Boltzmann equation with the spins held as they came out, whose result our own script scales to the converged plasma energies", "program": "dft"}, "notes": ["Those differ slightly, which adds to the error of any difference between the runs, and can by itself fail a check.", "Magnons and disorder of the spins are left out. They add to the resistivity and mix the two spins' currents, the more so the nearer the ordering temperature is, which isn't calculated here.", "These numbers are for spins that are held in order, which can itself make directions differ. If the real crystal orders only below 300 K, or not at all, then at 300 K its current isn't polarised, and any disordered moments may scatter more than the phonons do.", "It's in PBEsol since the DFT code's linear response in r²SCAN doesn't take magnets.", "The remaining notes are on the crystal's structure and ground state.", "r²SCAN can give a metal moments that are too large, or that the real one lacks, and can choose the wrong order."], "caution": "Some of these results are doubtful; see the notes after them.", "values": {"resistivity_300K_microohm_cm": null}, "structure": {"cell": {"a": 6.218}, "sites": [["Sc", "4a", 0, 0, 0], ["Co", "8c", 0.25, 0.25, 0.25], ["Sn", "4b", 0.5, 0.5, 0.5]], "relaxed_in": "r²SCAN", "starting_structure": "a measured one from the Crystallography Open Database"}, "ground_state": {"method": "r²SCAN", "program": "dft", "energy_above_hull_meV_per_atom": 0, "magnetic_order": "antiferromagnetic"}, "notes_on_the_results": {"notes": ["No value is given. PBEsol loses or turns 48% of its moments, so the response would be of another state than the ground state's. Either state may be the real one.", "The run's numbers follow all the same. They may be far off.", "The DFT code relaxed the crystal again in PBEsol, starting from the ground state's magnetic order, where its volume is 4.7% smaller. The moments within its atoms' spheres are 48% below the ground state's. Linear response gave its harmonic phonons and their coupling to each spin's electrons, on a mesh that stands for a supercell 12 Å wide.", "With the spins held as they came out, the Boltzmann equation gives a perfect crystal 27.6 μΩ cm from phonons at 300 K, as the inverse of its mean conductivity. It is 24.1 in the plane of a and b, and 39.3 along c. The mean free path, weighted by the current, is 6.85 nm.", "Carriers, in PBEsol: those of each spin have a plasma energy of 2.31 eV and 0.44 states per eV per atom, with λ = 0.35 and λ_tr = 0.32. λ_tr counts each collision by how much it turns the current.", "The two spins conduct alike along every direction, so the current isn't polarised.", "By Drude's formula, the resistivity is scaled from the plasma energies on the Fermi surface's mesh to the converged ones. On half as many points along each axis of that mesh, it differs by up to 20%. For a spin that carries much of the current, the density of states on the mesh for the Fermi surface is 9% above the converged one, so λ is probably about as much too high. The phonons' own mesh wasn't refined. At q = (0.5, 0.5, 0), q = (0.5, 0.5, 0.5), q = (1, 0, 0) and q = (1, 0, 0.5) in the reciprocal axes of the cell that is given, where a distortion would double the magnetic cell, the phonons are merely interpolated, so an instability there could be missed.", "The remaining notes are on the crystal's structure and ground state.", "In its magnetic order, a distortion strains the crystal by up to 2.1%, which is averaged out in the structure that is given."], "on_the_method": {"known_error": "It leaves out magnons and disorder of the spins, and in our tests it gave 0.24 to 0.79 times the measured resistivities of seven magnets that are ordered at 300 K, and Fe's current a polarisation of 21%, against 77% measured in a film (arXiv:2412.20531). Those runs had passed the checks that this one failed."}}, "run_times": {"this_property": ["PBEsol single point (8 atoms, 72 k-points, spin-polarised): 7 s on 4 vCPUs (AMD EPYC).", "PBEsol relaxation (8 atoms, 294 k-points, spin-polarised, 5 steps): 25 s on 4 vCPUs (AMD EPYC).", "PBEsol single point (8 atoms, 768 k-points, spin-polarised): 57 s on 4 vCPUs (AMD EPYC).", "PBEsol DFPT electron–phonon coupling with its ground state and Boltzmann resistivity (8 atoms, 486 k-points, 18-point q-mesh, 9,216-point fine k- and q-mesh, spin-polarised): 25 min on 60 vCPUs (Intel Xeon).", "Together these used 25 vCPU-hours."]}}